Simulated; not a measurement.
{"reaction": "SiH3(dmae) → SiH3 + dmae", "what": "Loss of dmae from (2-dimethylaminoethoxy)silane as a radical, in the gas", "ligands": {"dmae": "2-dimethylaminoethoxo"}, "about": "Each species is calculated as one uncharged molecule in vacuum, in its lowest form found, whatever its form in a real solid, liquid or vapour. Molecules are chosen to fill series, and some have never been made.", "series": ["Loss of X from SiH3X as a radical, in the gas", "Loss of dmae from Si(dmae)Z3 as a radical, in the gas"], "method": {"program": "The DFT code, in Gaussian basis sets, with all electrons and scalar relativity (X2C).", "structures": "Shapes, conformers and spins were searched with the learned potential OrbMol-v2. The lowest few of each spin were then relaxed in PBE0-D3(BJ), which also gave the harmonic vibrations. That used x2c-TZVPPall on C and H, and the energies' basis on other atoms.", "energies": "Single points on those structures, each with a search for lower electronic states, in x2c-TZVPPall (quadruple zeta from K on) with added diffuse functions, and with no counterpoise correction. Open shells are unrestricted, and so is a singlet where that lowers it. Each species has the spin that is lowest in ωB97M-V, which is the main method. ωB97M(2) is a double hybrid.", "CCSD(T)": "On restricted Hartree–Fock orbitals, in x2c-TZVPPall, plus MP2's change on going to x2c-QZVPPall with added diffuse functions. Hf to Hg instead have cc-pwCVTZ-PP and cc-pwCVQZ-PP, with core potentials. The valence is correlated, with any shells just under it, and the rest is frozen. It isn't extrapolated to a complete basis.", "thermal_terms": "An ideal gas at 1 bar, of rigid rotors with PBE0-D3(BJ)'s unscaled harmonic vibrations. The entropy of modes under about 100 cm⁻¹ is damped by Grimme's formula. Only one conformer counts, so entropies and free energies of floppy molecules are rough. All the methods share these terms, and the spin–orbit shift.", "charges_and_bond_orders": "Intrinsic charges and spin populations come from the DFT code's own form of intrinsic atomic orbitals, and bond orders are Wiberg–Mayer indices in similar orbitals.", "spin_orbit_coupling": "Only degenerate radicals' first-order lowering is counted, from their PBE0 orbitals, or for a free atom from the DFT code's built-in PBE atom."}, "check_against_measurements": "This reaction counts as unchecked, as the check had too few cases like it. On 36 measured main-group bond enthalpies (nearly all to H, halogens or alkyls, and none of them to Ga or In), ωB97M-V is off by a mean of 10 kJ/mol (3.1%), and passes the marks that were set beforehand.", "check_of_the_search": "Of 139 random reactions that were searched again, with 2.5 times the effort and other random starts, 0 of 263 species and 2 of 32 saddles came out over 4 kJ/mol lower. The largest fall in a barrier was 41 kJ/mol (13%). The reaction enthalpies moved by a mean of 0.1 kJ/mol (0.04%). That leaves out 1 whose repeat hadn't ended.", "products_less_reactants": {"enthalpy_at_298_K_kJ_per_mol": {"ωB97M-V": 465.3, "PBE0-D3(BJ)": 427.8, "r²SCAN-D4": 406.3, "ωB97M(2)": 466.4, "CCSD(T)": 469.9}, "agreement": "The 5 values agree on its sign. They span 64 kJ/mol, or 14% of ωB97M-V's.", "its_parts_kJ_per_mol": {"ωB97M-V electronic energy": 484.5, "spin–orbit shift": 0.0, "PBE0-D3(BJ) zero-point energy": -24.5, "heating to 298 K": 5.3}, "PBE0-D3(BJ)_entropy_at_298_K_J_per_mol_K": 182, "ωB97M-V_Gibbs_energy_at_1_bar_kJ_per_mol": {"298 K": 411, "500 K": 373, "700 K": 335}, "D3(BJ)_dispersion's_part_of_PBE0's_value_kJ_per_mol": 12.9}, "the_broken_bond_in_PBE0-D3(BJ)": {"ligand": "dmae", "binds": "by 1 of its 2 possible donor atoms", "distances_Å": {"Si–O": 1.655, "Si–N": 2.662}, "sum_of_those_bonds'_orders": 0.88, "relaxed_force_constant_N_per_m": 407, "ligand's_intrinsic_charge_e": -0.37, "ligand's_Bader_charge_e": -0.79, "electronic_energy_to_part_the_unrelaxed_fragments_kJ_per_mol": 478, "their_relaxation_afterwards_kJ_per_mol": {"the rest": -3, "the ligand": -29}}, "ceilings_on_the_rate": {"method": "A rough ceiling, as no path was searched: the equilibrium constant, times the rate at which the two products would rejoin if every collision of hard spheres 5 Å across did so, and at most kT/h. A barrier to rejoining, a change of spin or the need to line up makes the real rate lower, perhaps by powers of ten. It's the forward rate alone, in the high-pressure limit, so a small molecule at a reactor's pressure can be far slower, and a surface far faster. The rates aren't checked against measurements, and an error of 10 kJ/mol changes one 8-fold at 300 °C. The methods share their entropies, whose error can be tenfold too, and isn't in the spread.", "200 °C": {"log10_of_the_rate_per_s": {"ωB97M-V": -31.8, "PBE0-D3(BJ)": -27.7, "r²SCAN-D4": -25.3, "ωB97M(2)": -31.9, "CCSD(T)": -32.3}, "spread_across_methods_in_powers_of_ten": 7.0, "in_ωB97M-V": {"set_by": "the products' parting", "ΔH_kJ_per_mol": 466, "log10_of_the_prefactor_of_exp(−ΔH/RT)_per_s": 19.6}}, "300 °C": {"log10_of_the_rate_per_s": {"ωB97M-V": -22.8, "PBE0-D3(BJ)": -19.4, "r²SCAN-D4": -17.5, "ωB97M(2)": -22.9, "CCSD(T)": -23.3}, "spread_across_methods_in_powers_of_ten": 5.8, "in_ωB97M-V": {"set_by": "the products' parting", "ΔH_kJ_per_mol": 465, "log10_of_the_prefactor_of_exp(−ΔH/RT)_per_s": 19.6}}, "400 °C": {"log10_of_the_rate_per_s": {"ωB97M-V": -16.5, "PBE0-D3(BJ)": -13.6, "r²SCAN-D4": -12.0, "ωB97M(2)": -16.6, "CCSD(T)": -16.9}, "spread_across_methods_in_powers_of_ten": 4.9, "in_ωB97M-V": {"set_by": "the products' parting", "ΔH_kJ_per_mol": 465, "log10_of_the_prefactor_of_exp(−ΔH/RT)_per_s": 19.5}}}, "species": [{"species": "SiH3(dmae)", "name": "(2-dimethylaminoethoxy)silane", "formula": "C4H13NOSi", "spin": "singlet", "starts_relaxed": {"by the learned potential": 32, "by DFT, until clearly higher": 3}, "in_PBE0-D3(BJ)": {"bonds_to_the_centre": [{"ligand": "H", "count": 3, "distances_Å": {"Si–H": 1.488}, "bond_order": 0.9, "relaxed_force_constant_N_per_m": 274, "ligand's_intrinsic_charge_e": -0.18}, {"ligand": "dmae", "count": 1, "binds": "by 1 of its 2 possible donor atoms", "distances_Å": {"Si–O": 1.655, "Si–N": 2.662}, "sum_of_those_bonds'_orders": 0.88, "relaxed_force_constant_N_per_m": 407, "ligand's_intrinsic_charge_e": -0.37}], "angles_degrees": {"H–Si–H": [105, 106, 112], "H–Si–O": [100, 115, 116]}, "centre's_charge_e": {"intrinsic": 0.89, "Bader": 2.87}, "dipole_moment_D": 3.39, "highest_filled_level_eV": -6.74, "orbital_gap_eV": 6.44, "zero_point_energy_kJ_per_mol": 448.3, "entropy_at_298_K_J_per_mol_K": 390, "strongest_harmonic_infrared_bands_[cm⁻¹,km/mol]": [[727, 122], [980, 117], [2174, 209], [2196, 275], [2977, 155]], "atoms_Å": "Si 0.000 0.000 0.000; H -0.655 1.228 -0.524; H 0.445 0.173 1.409; H -1.055 -1.052 0.045; O 1.086 -0.715 -1.025; C 2.215 -0.133 -1.613; C 2.931 0.782 -0.644; N 1.996 1.758 -0.122; C 1.705 2.823 -1.056; C 2.382 2.281 1.168; H 2.889 -0.936 -1.925; H 1.924 0.412 -2.519; H 3.292 0.183 0.195; H 3.808 1.247 -1.123; H 1.360 2.417 -2.006; H 2.584 3.458 -1.247; H 0.905 3.448 -0.656; H 2.519 1.460 1.873; H 3.313 2.866 1.125; H 1.591 2.927 1.553"}}, {"species": "SiH3", "name": "silyl radical", "formula": "H3Si", "spin": "doublet", "⟨S²⟩_in_ωB97M-V": 0.751, "starts_relaxed": {"by the learned potential": 16, "by DFT, until clearly higher": 3}, "in_PBE0-D3(BJ)": {"bonds_to_the_centre": [{"ligand": "H", "count": 3, "distances_Å": {"Si–H": 1.485}, "bond_order": 0.98, "relaxed_force_constant_N_per_m": 282, "ligand's_intrinsic_charge_e": -0.1}], "angles_degrees": {"H–Si–H": [111]}, "centre's_charge_e": {"intrinsic": 0.3, "Bader": 2.0}, "centre's_intrinsic_spin_population": 1.01, "dipole_moment_D": 0.01, "highest_filled_level_eV": -6.4, "orbital_gap_eV": 3.84, "zero_point_energy_kJ_per_mol": 55.4, "entropy_at_298_K_J_per_mol_K": 217, "strongest_harmonic_infrared_bands_[cm⁻¹,km/mol]": [[746, 54], [925, 114], [2195, 7], [2235, 209]], "atoms_Å": "Si 0.000 0.000 0.000; H 1.078 -0.775 -0.666; H 0.330 1.447 0.047; H -0.283 -0.531 1.358"}}, {"species": "dmae", "name": "2-dimethylaminoethoxyl radical", "formula": "C4H10NO", "smiles": "CN(C)CC[O]", "spin": "doublet", "⟨S²⟩_in_ωB97M-V": 0.758}], "run_times": ["search over shapes, conformers and spins, with the learned potential OrbMol-v2, 3 runs (4 to 20 atoms): 11 to 62 s each on 4 vCPUs (AMD EPYC).", "PBE0-D3(BJ) relaxations and vibrations, in the DFT code (20 atoms): 122 s on 8 vCPUs (AMD EPYC).", "single points in four functionals, with PBE0's charges and bond orders, in the DFT code (20 atoms): 81 s on 8 vCPUs (AMD EPYC).", "PBE0-D3(BJ) relaxations and vibrations, in the DFT code, 2 runs (4 to 16 atoms): 10 to 90 s each on 4 vCPUs (AMD EPYC).", "single points in four functionals, with PBE0's charges and bond orders, in the DFT code, 2 runs (4 to 16 atoms): 11 to 119 s each on 4 vCPUs (AMD EPYC).", "CCSD(T) in a triple-zeta basis, and MP2 in a quadruple-zeta one, in the DFT code, 2 runs (16 to 20 atoms): 288 to 837 s each on 16 vCPUs (AMD EPYC).", "CCSD(T) in a triple-zeta basis, and MP2 in a quadruple-zeta one, in the DFT code (4 atoms): 4 s on 4 vCPUs (AMD EPYC).", "PBE0-D3(BJ) single points of the two unrelaxed fragments, in the DFT code (16 atoms): 11 s on 4 vCPUs (AMD EPYC)."]}